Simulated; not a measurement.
{"formula": "Dy2CdS4", "space_group": "Fd-3m", "property": "Bader charges", "method": {"name": "r²SCAN+rVV10, with Bader's analysis of the density", "program": "our DFT code", "known_error": "In our tests on ten compounds of lanthanides with 4f in the core, our DFT code's charge on the lanthanide was 0.03 to 0.08 e higher than VASP's, and no other element's differed by more."}, "notes": ["A Bader charge is not an oxidation state: in a salt it's usually smaller, and in an alloy it also counts how the atoms share the space.", "Our own script averages the atoms' charges, and gives any maximum of the density on a bond between two like atoms of a non-metal or metalloid to those atoms.", "The remaining notes are on the crystal's structure and ground state.", "Dy is calculated as trivalent, with its 4f electrons held in the core, so their moment and levels are left out. Its PAW file is pslibrary's, regenerated with an added f projector that was set by agreement with VASP.", "The gap in r²SCAN+rVV10 is typically 20 to 30% too narrow, by our tests."], "structure": {"origin_choice": 2, "cell": {"a": 11.189}, "sites": [["Dy", "16c", 0, 0, 0], ["Cd", "8b", 0.375, 0.375, 0.375], ["S", "32e", 0.2433, 0.2433, 0.2433]], "relaxed_in": "r²SCAN+rVV10", "starting_structure": "a calculated one from the Materials Project"}, "values": {"mean_charges_e": {"Dy": 1.97, "Cd": 1.01, "S": -1.24}, "mean_basin_volumes_Å3": {"Dy": 15.4, "Cd": 21.1, "S": 30.8}}, "ground_state": {"method": "r²SCAN+rVV10", "program": "our DFT code", "energy_above_hull_meV_per_atom": 16, "magnetic_order_without_4f_moments": "none"}, "run_times": {"this_property": ["Our DFT code, r²SCAN+rVV10 single point with Bader charges (14 atoms, 5×5×5 k-mesh): 24 s on 4 vCPUs (AMD EPYC)."]}}